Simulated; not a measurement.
{"formula": "(NH4)2Mn3(P2O7)2·2H2O", "space_group": "P2_1/c", "property": "orbital make-up of the electronic states", "method": {"name": "r²SCAN+U+rVV10 (U = 1.7 eV on Mn), with Löwdin's projections of the states", "program": "our DFT code", "known_error": "In our tests on eleven compounds of Cr to Ni, VASP's U, which acts on other orbitals than our DFT code's, gave the d states 1 to 9 points more of the valence edge, in one made the lowest empty state another band's, and moved the d states' centre up by up to 0.4 eV and the anion's p down by up to 0.6 in the five where those were compared, while another choice of orbitals often changes a share by 10 to 60% of itself."}, "notes": ["Our DFT code projects the states on free atoms' orbitals, made orthogonal by Löwdin's method, and our own script averages over energy, so counts and shares are approximate.", "A shell's centre is the mean energy of the middle 80% of its filled states, over all its element's atoms, and its marks are the means around their 10% and 90% points. Its count includes its share of the bonds, so a formally empty shell has one too.", "What a shell has below the lowest energy that is counted, as in the 2s bands of N, O and F, is left out, so its count can be short.", "Energies are from the valence-band top, and states are counted down to −12 eV. A shell may have gaps between its marks, so its centre is a mean and needn't be a level. Weight in a distant band can pull a mark far out, and the centre too.", "The U lowers the filled states of the shell that it acts on and raises the empty ones, so these figures depend on its size.", "The shares of the highest filled and the lowest empty state are means over any states that are degenerate with them. Those within 0.3 eV can differ, since a flatter band nearby can outweigh that state.", "The remaining notes are on the crystal's structure and ground state.", "In our tests on oxides of divalent Mn or Ni, the gap in r²SCAN with a U was mostly too narrow, by up to 1.8 eV.", "r²SCAN+U+rVV10 can choose the wrong magnetic order, or give one to a crystal that really has none."], "caution": "Some of these results are doubtful; see the notes after them.", "values": {"filled_shells": {"N 2p": {"electrons_per_atom": 4.2, "centre_eV": -8.29, "lower_mark_eV": -8.8, "upper_mark_eV": -5.6}, "H 1s": {"electrons_per_atom": 0.4, "centre_eV": -8.44, "lower_mark_eV": -8.9, "upper_mark_eV": -6.9}, "Mn 3d": {"electrons_per_atom": 5.2, "centre_eV": -2.01, "lower_mark_eV": -4.9, "upper_mark_eV": -0.3}, "P 3p": {"electrons_per_atom": 1.1, "centre_eV": -6.51, "lower_mark_eV": -10.0, "upper_mark_eV": -3.5}, "O 2p": {"electrons_per_atom": 5.1, "centre_eV": -4.34, "lower_mark_eV": -8.0, "upper_mark_eV": -1.9}}, "shares_within_0.3_eV_of_the_valence_band_top_percent": {"Mn 3d": 60, "O 2p": 35, "P 3p": 1, "the rest": 4}, "shares_within_0.3_eV_of_the_conduction_band_bottom_percent": {"H 1s": 26, "O 2p": 2, "the rest": 71}, "shares_of_the_highest_filled_state_percent": {"Mn 3d": 57, "O 2p": 37, "P 3p": 1, "the rest": 4}, "shares_of_the_lowest_empty_state_percent": {"H 1s": 26, "O 2p": 1, "the rest": 73}, "other_spins_edge_below_the_valence_band_top_eV": 0.09, "other_spins_edge_above_the_conduction_band_bottom_eV": 0.1, "top_and_bottom_have_opposite_spins": false}, "structure": {"cell": {"a": 9.343, "b": 8.236, "c": 9.431, "beta": 99.05}, "sites": [["N", "4e", 0.4306, 0.2369, 0.0225], ["H", "4e", 0.2231, 0.033, 0.7436], ["H", "4e", 0.352, 0.1917, 0.5547], ["H", "4e", 0.3805, -0.0079, 0.714], ["H", "4e", 0.4334, 0.1253, 0.0745], ["H", "4e", 0.4111, 0.2192, 0.9144], ["H", "4e", 0.4678, 0.7094, 0.9473], ["Mn", "2a", 0, 0, 0], ["Mn", "4e", 0.1379, 0.6394, 0.0023], ["P", "4e", 0.0993, 0.2001, 0.2887], ["P", "4e", 0.3016, 0.5568, 0.7331], ["O", "4e", 0.0054, 0.2048, 0.1413], ["O", "4e", 0.0432, 0.0787, 0.3886], ["O", "4e", 0.133, 0.1356, 0.8576], ["O", "4e", 0.186, 0.6243, 0.615], ["O", "4e", 0.255, 0.1311, 0.2584], ["O", "4e", 0.2785, 0.5034, 0.1679], ["O", "4e", 0.3041, 0.642, 0.8764], ["O", "4e", 0.4498, 0.5419, 0.6898]], "relaxed_in": "r²SCAN+U+rVV10 (U = 1.7 eV on Mn)", "starting_structure": "a measured one from the Crystallography Open Database"}, "ground_state": {"method": "r²SCAN+U+rVV10", "program": "our DFT code", "energy_above_hull_meV_per_atom": 0, "magnetic_order": "ferrimagnetic", "kind_of_order_is_decided_in_this_method": false}, "notes_on_the_results": {"notes": ["The rest of the states lies in shells that aren't named, such as most elements' outer s, or in no orbital, as between the atoms. At the conduction-band bottom it is so large that the named shells are a poor description. Most metals' empty p shells aren't projected on, so their neighbours' counts and shares take in part of that weight.", "The remaining notes are on the crystal's structure and ground state.", "The magnetic order is undecided, since the lowest states are too close to rank with confidence."]}, "run_times": {"this_property": ["Our DFT code, r²SCAN+U+rVV10 single point with density of states (74 atoms, 3×3×3 k-mesh, 252-point k-mesh for the density of states, spin-polarised): 6.0 min on 16 vCPUs (AMD EPYC)."]}}